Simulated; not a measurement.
{"formula": "Bi3Al5O12", "space_group": "Ia-3d", "property": "point defect", "of": {"defect": "F on O's site"}, "method": {"name": "HSE06 supercell at one k-point, with the atoms held where r²SCAN left them after a search in PBEsol, and corrected for its size", "program": "VASP 6.6.1, with our DFT code for the band gap and the permittivities, and pydefect 0.10.1 for the correction"}, "notes": ["Only the nearest neighbours are listed, so longer bonds may be left out.", "In such a compound of Bi, HSE06's gap may be too wide as well as too narrow, and the levels' depths err with it.", "The remaining notes are on the crystal's structure and ground state.", "With spin–orbit coupling a gap in r²SCAN is usually too narrow, so it needn't be nearer the real one than the gap without."], "caution": "Some of these results are doubtful; see the notes after them.", "values": {"host_band_gap_eV": 4.36, "stable_charges": null, "transition_levels": [{"charges": "+1/-1", "above_valence_band_eV": null, "below_conduction_band_eV": null}]}, "structure": {"cell": {"a": 12.269}, "sites": [["Bi", "24c", 0.125, 0, 0.25], ["Al", "16a", 0, 0, 0], ["Al", "24d", 0.375, 0, 0.25], ["O", "96h", 0.0343, 0.0464, 0.6468]], "relaxed_in": "r²SCAN", "starting_structure": "a calculated one from the Alexandria database"}, "ground_state": {"method": "r²SCAN", "program": "our DFT code", "energy_above_hull_meV_per_atom": 59, "magnetic_order": "none"}, "notes_on_the_results": {"notes": ["Charges from +1 to −3 were calculated, in a supercell of 80 atoms whose images lie 10.6 Å apart. There, at one mean-value k-point, away from Γ, VASP relaxed 19 defect structures with PBEsol, and then, with r²SCAN, the best at each charge that the defect held. A relaxation stops, often at its first step in the second functional, once it is predicted to gain under 4 meV more in the first or 8 meV in the second, and that gain is counted. One that runs out of steps may have up to 50 meV left. The size correction (after Kumagai and Oba) uses a static permittivity of 35.", "VASP then ran HSE06 on six of the defect's structures and on the perfect cell, with the atoms held. Those are the states that were stable in r²SCAN or might become so, and the hybrid hasn't tested any other charge. The valence-band top is the perfect cell's highest level, moved by r²SCAN's step from its k-point to the true top, and the gap of 4.4 eV is HSE06's by our DFT code. These values leave out spin–orbit coupling, which narrows the ground state's gap by 0.53 eV.", "The study in r²SCAN has these doubts. At a charge of 0 the electron is loosely trapped. In our tests such ones came out up to 1.1 eV deeper than in HSE06, so that charge's energy and levels aren't settled. A charge more negative than −1 would be unusual for this defect, and isn't counted. Its last electrons may be trapped on the host's atoms beside it. Whether a charge more negative than 0 is stable isn't known, since that turns on an energy that this method can't give. The hybrid ran only on its structures, so a level beside a charge of −3 isn't settled here either.", "As the Fermi level rises through the gap, the defect's charge seems to go from +1 to −1, then −3. (+1/−1) isn't settled: at a charge of 0, the study in r²SCAN, with self-interaction taken out, traps its electron, and the hybrid binds it less than that study does, and by under 0.6 eV if at all, on a structure from that study. Whatever that state's energy, the charges +1 and −1 cross 3.53 eV above the valence-band top and 0.84 eV below the conduction-band bottom, so the donor level is at least that deep. The charge of −1 may not be stable at all, since the state at a charge of 0 may lie lower. (−1/−3) isn't settled, and came out 3.65 eV above the valence-band top and 0.71 eV below the conduction-band bottom. It takes more than one electron at once (negative U), and there the charge −2 lies 0.22 eV higher.", "Counting from the valence-band top, the study from r²SCAN's energies, in the same gap, has (+1/0) at 3.42 eV; (0/−3) at 3.73 eV. That study's energy at a charge of 0 isn't plain r²SCAN's, whose self-interaction tends to spread a carrier. The trapped electron's energy is taken from its orbital, as calculated in the same structure without that carrier. Not all of that study's levels are settled.", "At a charge of +1, it has 2 Al at 1.79 to 2.13 Å, where O had 2 Al at 1.78 to 1.93 Å and 1 Bi at 2.40 Å (of which 1 Bi is now 2.62 Å away). At a charge of −1, it has 2 Al at 1.75 to 2.07 Å, where O had 2 Al at 1.78 to 1.93 Å and 1 Bi at 2.40 Å (of which 1 Bi is now 2.66 Å away), and lies 0.6 Å off the site. At a charge of −3, it has 2 Al at 1.80 to 1.96 Å, where O had 2 Al at 1.78 to 1.93 Å and 1 Bi at 2.40 Å (of which 1 Bi is now 2.66 Å away), and lies 0.7 Å off the site.", "With self-interaction taken out, the study in r²SCAN traps an electron 0.94 eV from the conduction-band bottom, at a charge of 0. Methods can differ by half an eV or more on such a carrier, even on one structure.", "These further numbers aren't settled. A state at a charge of 0 isn't counted, since a carrier is bound less than in r²SCAN with its self-interaction taken out. If it is counted, then by HSE06's own states, at +1, 0, −1, −2 and −3, the metastable (+1/0) lies 0.53 eV below the conduction-band bottom.", "The remaining notes are on the crystal's structure and ground state.", "The ground state's band edges weren't searched for again with spin–orbit coupling, so its gap with that may be too wide.", "Without spin–orbit coupling, a wide gap in r²SCAN of an oxide of Bi is typically within about 10% of the measured edge of absorption."], "on_the_method": {"known_error": "Twenty donors' levels were 0.13 eV from measured ones on average, but the eight deeper than 0.1 eV were 0.3 off and the worst 1.2."}}, "run_times": {"this_property": ["Our DFT code, r²SCAN single point (80 atoms, 3×3×3 k-mesh): 10 s on 16 vCPUs (AMD EPYC).", "Our DFT code, HSE06 single point (80 atoms, 2×2×2 k-mesh): 2.2 min on 32 vCPUs (AMD EPYC).", "Our DFT code, r²SCAN single point with band energies (80 atoms, 3×3×3 k-mesh, bands at 4 k-points): 12 s on 16 vCPUs (AMD EPYC).", "Our DFT code, r²SCAN DFPT Γ-point phonons, permittivity and Born charges with their ground state (80 atoms, 3×3×3 k-mesh, further k-points of its own for the field's response): 4.6 min on 16 vCPUs (AMD EPYC).", "pydefect, finite-size charge corrections, 31 runs: 2 to 3 s each on 4 vCPUs, summing to 69 s.", "Its runs, timed or not, include those on the perfect crystal, and the semilocal search for the defect's structures."]}}